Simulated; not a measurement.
{"formula": "Sc2RuPt", "space_group": "P4/mmm", "property": "relaxed structure and formation energy", "method": {"name": "r²SCAN", "program": "our DFT code", "known_error": "On alloys and other crystals with few anions or none in our tests, it missed measured formation enthalpies by 0.05 eV per atom and volumes by 1.5% on average. Its competing phases and elements may have used any of our builds. Put on one zero, their energies agreed within 0.13 meV per atom in nine of ten, but about one magnetic run in fifty ended in another state."}, "notes": ["A learned potential took the relaxation's first steps, and DFT finished it. No distortion of lower symmetry was looked for, except any that an order of spins or orbitals brings, so the crystal may be unstable against one.", "The values with spin–orbit coupling rest on a further run, with no atom moved. All the others leave it out. In our tests on six compounds, our DFT code and VASP differed by 0.01 eV per atom on average in the coupling's effect on the formation energy.", "The hull is built from a list of measured and predicted phases of these elements, in the same method. Most of those were relaxed by a learned potential and then loosely by DFT, which in a few left the potential's cell as it was.", "In our tests the cohesive energies of 22 transition metals missed by 0.4 eV per atom on average, and a compound carries its elements' errors in proportion.", "The states at the Fermi level are averaged over about 0.1 eV.", "The formation energy is relative to hcp Sc (ferromagnetic in r²SCAN, unlike the real metal; the moments lower that metal by about 40 meV per Sc atom), hcp Ru and fcc Pt."], "structure": {"cell": {"a": 3.262, "c": 6.342}, "sites": [["Sc", "2g", 0, 0, 0.2413], ["Ru", "1c", 0.5, 0.5, 0], ["Pt", "1d", 0.5, 0.5, 0.5]], "relaxed_in": "r²SCAN", "before_relaxation": {"source": "a calculated one from the Alexandria database", "space_group": "P4/mmm", "cell": {"a": 3.285, "c": 6.341}, "sites": [["Sc", "2g", 0, 0, 0.2425], ["Ru", "1c", 0.5, 0.5, 0], ["Pt", "1d", 0.5, 0.5, 0.5]]}}, "values": {"formation_energy_eV_per_atom": -1.042, "energy_above_hull_meV_per_atom": 0, "cohesive_energy_eV_per_atom": 6.05, "band_gap_eV": 0.0, "states_at_fermi_level_per_eV_per_atom": 0.27, "unenhanced_sommerfeld_coefficient_mJ_per_K2_per_mol_of_atoms": 0.65, "density_g_per_cm3": 9.5, "volume_Å3_per_atom": 16.87, "magnetic_order": "none", "formation_energy_with_spin_orbit_eV_per_atom": -1.026, "band_gap_with_spin_orbit_eV": 0.0, "states_at_fermi_level_with_spin_orbit_per_eV_per_atom": 0.27, "dimensions_of_bonding": 3, "is_polar": false, "nearest_neighbours_Å": {"Sc–Ru": 2.77, "Sc–Pt": 2.83}, "neighbours": {"Sc": "4 Ru at 2.77 Å, 4 Pt at 2.83 Å and 6 Sc (1 at 3.06, 4 at 3.26 and 1 at 3.28 Å)", "Ru": "8 Sc at 2.77 Å, 2 Pt at 3.17 Å and 4 Ru at 3.26 Å", "Pt": "8 Sc at 2.83 Å, 2 Ru at 3.17 Å and 4 Pt at 3.26 Å"}, "lowest_mixture_of_other_formulas": [{"formula": "Sc3RuPt2", "space_group": "P4/mmm", "share_of_atoms": 0.5, "formation_energy_eV_per_atom": -1.127, "structure_is_from": "Alexandria"}, {"formula": "Sc3Ru2Pt", "space_group": "P-3m1", "share_of_atoms": 0.5, "formation_energy_eV_per_atom": -0.902, "structure_is_by_analogy": true}], "energy_above_that_mixture_meV_per_atom": -27}, "notes_on_the_results": {"notes": ["Another structure of this formula, one from OQMD in space group P4/mmm too but with its atoms arranged differently, lies 11 meV per atom above the crystal.", "The relaxed crystal is itself among the listed phases, one from Alexandria.", "No lower state came from starting with parallel spins.", "Its electrons could fill whole bands, but these overlap the next by at least 1.09 eV."]}, "run_times": {"relaxation_and_ground_state": ["The learned potential PET-MAD, first guess at the structure, which DFT may not use (4 atoms): 11 s on 4 vCPUs (AMD EPYC).", "Our DFT code, r²SCAN single point (4 atoms, 128 k-points, spin-polarised): 7 s on 4 vCPUs (AMD EPYC).", "Our DFT code, r²SCAN relaxation (4 atoms, 512 k-points, 5 steps): 10 s on 4 vCPUs (AMD EPYC).", "Our DFT code, r²SCAN relaxation (4 atoms, 3,150 k-points, 6 steps): 11 s on 16 vCPUs (AMD EPYC).", "Our DFT code, r²SCAN single point, 3 runs (4 atoms, 486 k-points, light settings): from 7 s to 9 s (spin-polarised) on 4 vCPUs (AMD EPYC), summing to 24 s.", "Our DFT code, r²SCAN single point with band energies (4 atoms, 648 k-points, bands at 277 k-points): 10 s on 4 vCPUs (AMD EPYC).", "Our DFT code, r²SCAN single point with density of states (4 atoms, 1,944 k-points): 14 s on 4 vCPUs (AMD EPYC).", "Our DFT code, r²SCAN+SOC single point with density of states (4 atoms, 1,944 k-points): 15 s on 16 vCPUs (AMD EPYC).", "Together these used 12 vCPU-minutes."]}}